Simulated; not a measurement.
{"formula": "MnSbSe2Br", "space_group": "Pnma", "property": "dielectric response", "method": {"name": "r²SCAN+rVV10 finite displacements for the vibrations and the Born charges, by forces and Berry phases, and PBEsol+U (U = 3.9 eV on Mn) perturbation theory for the electronic permittivity, at 0 K, in its magnetic order and averaged over that order's domains", "program": "dft", "known_error": "In our tests on magnetic insulators, nearly all with a U, PBEsol's electronic permittivity on its own structures was typically 17% above the measured one (17 crystals, whose mean errors ran from 5 to 40%), and in CrN, where it stood in as it does here, both permittivities were about 35% above those of one measured film."}, "notes": ["The indices and the reflectance, at normal incidence, hold well below the gap and above the vibrations, and the polarisability is by Clausius and Mossotti's relation. A single permittivity is a mean over directions, and the single index and the reflectance follow from the mean electronic permittivity. The principal indices are listed lowest first, and the birefringence is their spread.", "Tensors have x along a and y in the plane of a and b, and a Born tensor is that of the atom at its site's listed position, with a row for each direction of the field. An element's sites are numbered in the structure's order.", "The listed frequencies are harmonic, at Γ and transverse, with each degenerate set given once. Stability away from Γ wasn't calculated.", "The values leave out spin–orbit coupling.", "The remaining notes are on the crystal's structure and ground state.", "Without a U, the gap in r²SCAN+rVV10 of a compound with moments on an open d shell can be several times too narrow.", "r²SCAN+rVV10 can choose the wrong magnetic order, or give one to a crystal that really has none."], "caution": "Some of these results are doubtful; see the notes after them.", "structure": {"cell": {"a": 9.896, "b": 3.964, "c": 12.817}, "sites": [["Mn", "4c", 0.0032, 0.25, 0.2359], ["Sb", "4c", 0.3124, 0.25, 0.9621], ["Se", "4c", 0.0558, 0.25, 0.6168], ["Se", "4c", 0.2463, 0.25, 0.3219], ["Br", "4c", 0.4338, 0.25, 0.6108]], "relaxed_in": "r²SCAN+rVV10", "starting_structure": "a measured one from the Crystallography Open Database"}, "values": {"static_permittivity": 27.2, "electronic_permittivity": 10.2, "ionic_permittivity": 17.0, "refractive_index": 3.19, "principal_refractive_indices": [2.923, 3.061, 3.546], "birefringence": 0.623, "reflectance_below_the_gap": 0.273, "electronic_polarisability_Å3_per_formula_unit": 22.6, "static_permittivity_tensor": [[14.4, 0, 0], [0, 46.3, 0], [0, 0, 20.8]], "electronic_permittivity_tensor": [[8.54, 0, 0], [0, 12.6, 0], [0, 0, 9.37]], "born_charges_e": [{"site": "Mn", "mean": 2.86, "tensor": [[2.53, 0, 0.31], [0, 2.9, 0], [1.04, 0, 3.16]]}, {"site": "Sb", "mean": 4.0, "tensor": [[2.81, 0, 0.45], [0, 6.12, 0], [0.71, 0, 3.08]]}, {"site": "Se1", "mean": -2.53, "tensor": [[-1.86, 0, 0], [0, -3.31, 0], [0.58, 0, -2.43]]}, {"site": "Se2", "mean": -2.55, "tensor": [[-1.9, 0, 0.73], [0, -3.79, 0], [0.89, 0, -1.97]]}, {"site": "Br", "mean": -1.78, "tensor": [[-1.58, 0, -0.69], [0, -1.93, 0], [-0.32, 0, -1.84]]}], "infrared_active_frequencies_cm-1": [41, 50, 61, 67, 69, 85, 87, 93, 99, 110, 133, 141, 154, 155, 160, 170, 174, 191, 196, 203, 223, 226], "permittivity_that_each_adds": [0.01, 0.0, 1.95, 0.47, 0.47, 0.24, 6.3, 0.28, 0.36, 1.65, 2.96, 0.01, 1.12, 0.03, 0.13, 0.04, 0.23, 0.16, 0.02, 0.58, 0.02, 0.01], "other_optical_frequencies_cm-1": [38, 41, 41, 43, 48, 60, 60, 65, 66, 74, 78, 81, 87, 88, 95, 105, 107, 110, 121, 137, 137, 146, 147, 150, 152, 154, 167, 167, 170, 187, 192, 207, 210, 211, 212], "highest_polar_longitudinal_frequency_cm-1": 231}, "ground_state": {"method": "r²SCAN+rVV10", "program": "dft", "energy_above_hull_meV_per_atom": 0, "magnetic_order": "antiferromagnetic"}, "notes_on_the_results": {"notes": ["Those differ slightly, which adds to the error of any difference between the runs, and can by itself fail a check.", "Perturbation theory here doesn't take r²SCAN with spin, so the electronic permittivity is PBEsol+U's, on the same structure. HSE06 gave no electronic permittivity. The response to a field didn't converge with the k-points of our usual mesh, and no finer one was run. So PBEsol stood in for HSE06, with a U of 3.9 eV on Mn. In our tests PBEsol+U's value was 8 to 34% above HSE06's in seven magnets, and 81% in one with a narrow gap, so it doesn't compare well with another crystal's in HSE06.", "Of the 17.0 that the ions add to the mean permittivity, 6.30 comes from the vibration at 87 cm⁻¹ (kinetic energy 69% Se, 17% Sb and 11% Br), 2.96 from that at 133 cm⁻¹ (47% Se, 31% Mn and 15% Br) and 1.95 from that at 61 cm⁻¹ (42% Sb, 33% Br and 21% Mn). The polar vibrations' mean frequency, weighted by what each adds and taken over inverse squares, is 91 cm⁻¹.", "The lowest optical vibration's kinetic energy is 61% Sb and 27% Se, and the highest one's 59% Se and 39% Sb.", "With so narrow a gap the electronic permittivity can be far off.", "The structure's symmetry forbids piezoelectricity.", "For comparison, the crystal was relaxed again and calculated wholly in PBEsol, with a U of 3.9 eV on Mn, without dispersion forces. Its volume there is 0.5% smaller. Its gap on the k-mesh is then 1.38 eV. That gives a mean electronic permittivity of 10.33 and a static one of 27.0, with the lowest vibration at 34 cm⁻¹. That relaxation, and any run in PBEsol with phonons or Berry phases, count in this record's times, but not in its values.", "A separate calculation in HSE06, on the structure that is given, and free to go on to a finer k-mesh, gave a mean electronic permittivity of 8.60."]}, "run_times": {"this_property": ["r²SCAN+rVV10 finite-difference Γ-point phonons with their ground state (40 atoms, 24 k-points, spin-polarised): 23 min on 16 vCPUs (AMD EPYC).", "r²SCAN+rVV10 single point with Berry-phase polarisation, 31 runs (40 atoms, 36 k-points, spin-polarised): 30 s to 2.4 min each on 16 vCPUs (AMD EPYC), summing to 58 min.", "HSE06 single point (40 atoms, 6 k-points, spin-polarised): 2.1 min on 16 vCPUs (AMD EPYC).", "HSE06 DFPT permittivity and Born charges with their ground state (40 atoms, 6 k-points, spin-polarised): 2.5 h on 32 vCPUs (AMD EPYC).", "PBEsol+U single point, 2 runs (40 atoms, spin-polarised): 12 s (12 k-points) and 25 s (40 k-points) on 16 vCPUs.", "PBEsol+U single point with band energies, 8 runs (40 atoms, spin-polarised): from 34 s (40 k-points, bands at 9 k-points) to 87 s (54 k-points, bands at 48 k-points) on 16 vCPUs (AMD EPYC), summing to 7.1 min.", "PBEsol+U DFPT permittivity and Born charges with their ground state (40 atoms, 6 k-points, spin-polarised): 14 min on 16 vCPUs (AMD EPYC).", "PBEsol+U DFPT permittivity and Born charges with their ground state (40 atoms, 24 k-points, further k-points of its own for the field's response, spin-polarised): 7.6 min on 16 vCPUs (AMD EPYC).", "PBEsol+U relaxation, 2 runs (40 atoms, spin-polarised): 35 s (54 k-points, 2 steps) and 53 s (12 k-points, 9 steps) on 16 vCPUs (AMD EPYC).", "PBEsol+U DFPT Γ-point phonons, permittivity and Born charges with their ground state (40 atoms, 24 k-points, further k-points of its own for the field's response, spin-polarised): 20 min on 16 vCPUs (AMD EPYC).", "Together these used 115 vCPU-hours."]}}